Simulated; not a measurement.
{"conductor": "CoSi2 (fluorite)", "boundary": "Σ11 (113)[1-10] symmetric tilt boundary", "disorientation_deg": 50.5, "guest": "Mo in place of Co", "series": ["The resistance that guests add to the Σ11 (113)[1-10] symmetric tilt boundary of CoSi2 (fluorite)", "The resistance that Mo adds to conductors' grain boundaries"], "method": "Landauer transmission at zero bias between two semi-infinite perfect crystals, from plane-wave PAW DFT in our DFT code, in r²SCAN, PBEsol and LAK (the meta-GGA of Lebeda, Aschebrock and Kümmel), all on one structure. The junction's potential comes from a slab of 181 atoms, with about 15 Å or more of each crystal, k-points that span 38 Å or more, a Gaussian smearing of 0.1 eV and no search for lower electronic states. Each crystal's potential comes from a bulk run of its own. The plane waves fade out smoothly around 510 eV in r²SCAN, 390 eV in PBEsol and 570 eV in LAK. The conductance per area, G, is averaged over the electrons' energies at 300 K, with the atoms at rest, and is summed over 421 inequivalent k-points in r²SCAN, which the program refined. With G₁ and G₂ the perfect crystals' ballistic conductances, the specific resistance is 1/G − (1/G₁ + 1/G₂)/2, a formula that takes the arriving electrons' directions to be randomised. 1 fΩ m² is 10⁻¹⁵ Ω m². Those sizes and methods are of the cell with 2.13 guests per nm². The clean boundary has the same cutoffs, in its own repeat.", "structure_found_by": "The clean boundary is flat, ordered and at 0 K. 2,272 trials on interatomic potentials, ranked by the learned potential PET-MAD, proposed its forms, at the crystal's own composition. r²SCAN relaxed the best in a periodic bicrystal, whose boundaries are about 12 Å apart, and this is the lowest that ended soundly, or the simplest that ties with it. It was then set between two perfect crystals at r²SCAN's lattice, which were held at the offset of that bicrystal's grains, and r²SCAN relaxed the 18 Å between them again, in a slab with about 7 Å or more of each. At 1.07 guests per nm², a learned potential proposed the guest's sites, r²SCAN relaxed 12 of them, and the lowest sound one was taken. Each denser cell starts from that site in a smaller repeat, with no new search, so it needn't be the lowest form at its coverage, and whether it would form wasn't calculated. Every cell was relaxed as a bicrystal with guests at one of its two boundaries, whose grains could part and slide, and then between perfect crystals as the clean one was. The guests are an ordered array, and not a random one. The dilute guest had no moment over 0.1 μB, so no cell has spin.", "tests": "On 15 ordered grain boundaries in 11 conductors, 25 Å of each crystal in the slab changed the resistance by at most 0.5%. Relaxing a region about 10 Å thicker around each of those boundaries changed its resistance by at most 2%. As a second code, SIESTA with TBtrans repeated 200 of our smaller ordered boundaries in PBEsol, on the same structures and by the same formula. Of those, 95 had a guest, and 183 were drawn at random. It gave no result on 2 more. Our DFT code's whole resistance differed from SIESTA's by a median 1.3%, and by at most 20%. In seven null tests, in which the guest was the host's own atom in a shaken supercell, the resistance came within 1.5% of the clean boundary's, and our margin for a real change is twice that. Without the refined run, what the guests add in the main method moved by a median 0.2% of the clean boundary's resistance, and by at most 3%, in 51 cells of 19 cases. A null test at copper's coherent twin was then 3.6% off, so without that run the margin is 7% at a boundary that reflects under a tenth.", "lab_check": "We found no usable measurement of what a known amount of an impurity adds to a boundary's resistance. On elemental metals' clean boundaries this method missed its lab check, as in earlier studies, since real polycrystals resisted up to several times as much.", "the_dilute_site": {"about": "In r²SCAN, PBEsol and RPBE, on r²SCAN's structures, scaled to each method's lattice, at a fixed length and at 0 K. A negative energy favours the boundary over the guest's lowest such site in the bulk. In 20 tests, twice the area moved such an energy by about 0.04 eV on average (3 to 6% of the mean size), and by 0.2 eV at most. The lab check above isn't of these energies.", "sort": "in place of Co", "distance_from_the_boundary's_plane_A": 0.07, "segregation_energy_eV": {"r²SCAN": -1.75, "PBEsol": -1.57, "RPBE": -1.51}}, "by_coverage": [{"guests_per_nm2": 1.07, "guests'_spacing_along_their_rows_and_between_those_A": [8.4, 11.1], "doubts": ["Some of these results are doubtful; see the notes after them."], "results": {"r²SCAN": {"specific_resistance_fOhm_m2": 1.85, "conductance_per_fOhm_m2": 0.3225, "perfect_crystal's_ballistic_conductance_per_fOhm_m2": 0.802, "percent_of_channels_reflected": 59.8, "program's_estimate_of_the_k_sum's_error_in_the_conductance_percent": 0.5}, "PBEsol": {"specific_resistance_fOhm_m2": 1.75, "conductance_per_fOhm_m2": 0.3347, "perfect_crystal's_ballistic_conductance_per_fOhm_m2": 0.811, "percent_of_channels_reflected": 58.7, "program's_estimate_of_the_k_sum's_error_in_the_conductance_percent": 0.5}, "LAK": {"specific_resistance_fOhm_m2": 1.95, "conductance_per_fOhm_m2": 0.312, "perfect_crystal's_ballistic_conductance_per_fOhm_m2": 0.794, "percent_of_channels_reflected": 60.7, "program's_estimate_of_the_k_sum's_error_in_the_conductance_percent": 0.5}}, "clean_boundary's_specific_resistance_fOhm_m2": {"r²SCAN": 1.99, "PBEsol": 1.87, "LAK": 2.06}, "added_resistance_fOhm_m2": {"r²SCAN": -0.13, "PBEsol": -0.12, "LAK": -0.12}, "added_as_percent_of_the_clean": {"r²SCAN": -7, "PBEsol": -6, "LAK": -6}, "agreement": "All 3 methods with a value have it lower the resistance, by 6% to 7%.", "in_r²SCAN": {"guest's_neighbours_within_1.25_times_its_shortest_bonds_A": {"Si": [2.48, 2.53, 2.56, 2.56, 2.56, 2.58, 2.65, 2.65, 2.7], "Co": [2.81]}, "widening_over_the_clean_boundary_A": 0.07, "grains'_slide_from_the_start_A": 0.02, "largest_change_in_a_distance_under_3.5_A_from_the_start_A": 0.06, "guest's_Bader_charge_e": "left out, as the program doubted its basins"}, "notes_on_the_results": {"doubts": ["In r²SCAN and PBEsol and LAK this cell or the clean one lacks the second, refined self-consistent run, so their difference is less sure."]}}, {"guests_per_nm2": 2.13, "guests'_spacing_along_their_rows_and_between_those_A": [6.5, 7.2], "doubts": ["Some of these results are doubtful; see the notes after them."], "results": {"r²SCAN": {"specific_resistance_fOhm_m2": 1.91, "conductance_per_fOhm_m2": 0.3169, "perfect_crystal's_ballistic_conductance_per_fOhm_m2": 0.803, "percent_of_channels_reflected": 60.5, "program's_estimate_of_the_k_sum's_error_in_the_conductance_percent": 0.6}, "PBEsol": {"specific_resistance_fOhm_m2": 1.78, "conductance_per_fOhm_m2": 0.332, "perfect_crystal's_ballistic_conductance_per_fOhm_m2": 0.81, "percent_of_channels_reflected": 59.0, "program's_estimate_of_the_k_sum's_error_in_the_conductance_percent": 0.6}, "LAK": {"specific_resistance_fOhm_m2": 2.05, "conductance_per_fOhm_m2": 0.3023, "perfect_crystal's_ballistic_conductance_per_fOhm_m2": 0.796, "percent_of_channels_reflected": 62.0, "program's_estimate_of_the_k_sum's_error_in_the_conductance_percent": 0.6}}, "clean_boundary's_specific_resistance_fOhm_m2": {"r²SCAN": 1.99, "PBEsol": 1.87, "LAK": 2.06}, "added_resistance_fOhm_m2": {"r²SCAN": -0.08, "PBEsol": -0.1, "LAK": -0.01}, "added_as_percent_of_the_clean": {"r²SCAN": -4, "PBEsol": -5, "LAK": -1}, "agreement": "The change is within our margin of 3% in some of the methods.", "in_r²SCAN": {"guest's_neighbours_within_1.25_times_its_shortest_bonds_A": {"Si": [2.46, 2.53, 2.56, 2.57, 2.57, 2.6, 2.63, 2.64, 2.71], "Co": [2.83]}, "widening_over_the_clean_boundary_A": 0.14, "grains'_slide_from_the_start_A": 0.03, "largest_change_in_a_distance_under_3.5_A_from_the_start_A": 0.15, "guest's_Bader_charge_e": 0.17}, "notes_on_the_results": {"doubts": ["In r²SCAN and PBEsol and LAK this cell or the clean one lacks the second, refined self-consistent run, so their difference is less sure."]}}], "the_boundary": {"about": "In r²SCAN, for the clean boundary in the periodic bicrystal. A bond joins unlike atoms within 2.88 Å. An atom is disturbed if its neighbours lie, as a root mean square, over a tenth of the shortest bond from their places in either grain.", "lattice_constants_A": [5.316, 5.316, 5.316], "energy_J_m2": 1.024, "excess_volume_A3_per_A2": 0.06, "repeat's_area_A2": 46.9, "the_boundary's_plane_is": "no mirror or glide plane", "disturbed_atoms_per_nm2": 44.8, "net_bonds_missing_per_nm2": -2.1, "shortest_distances_A": {"bicrystal": {"Co–Co": 2.54, "Co–Si": 2.19, "Si–Si": 2.24}, "bulk": {"Co–Co": 3.76, "Co–Si": 2.3, "Si–Si": 2.66}}}, "structure_at_2.13_guests_per_nm2": {"guest's_place_among_the_atoms_between_counted_from_0": 33, "repeat_in_the_plane_A": [[7.5173, 0.0, 0.0], [1.8793, 6.233, 0.0]], "lower_crystal": {"fills_the_heights_below_A": 2.796, "vectors_A": [[-3.7587, 0.0, 0.0], [1.8793, -6.233, 0.0], [1.8793, -2.8332, 1.6027]], "atoms_A": [["Co", 5.633, 0.639, 0.392], ["Si", 5.633, 1.772, 2.395], ["Si", 5.633, 4.039, 6.402]]}, "atoms_between_A": [["Si", 7.511, 3.473, 3.202], ["Si", 3.754, 3.468, 3.196], ["Co", 3.755, 1.2, 3.594], ["Co", 7.51, 1.202, 3.592], ["Si", 1.872, 5.172, 3.997], ["Si", 5.634, 5.167, 4.005], ["Si", 1.872, 0.627, 4.776], ["Si", 5.633, 0.642, 4.795], ["Co", 7.518, 4.608, 5.22], ["Co", 3.746, 4.597, 5.206], ["Si", 3.759, 2.331, 5.594], ["Si", 7.507, 2.336, 5.585], ["Si", 5.631, 4.043, 6.406], ["Si", 1.873, 4.04, 6.421], ["Co", 1.868, 1.746, 6.774], ["Co", 5.641, 1.766, 6.809], ["Si", 3.726, 5.724, 7.201], ["Si", 7.514, 5.732, 7.223], ["Si", 3.754, 1.212, 7.983], ["Si", 7.511, 1.18, 7.987], ["Co", 5.604, 5.196, 8.433], ["Co", 1.866, 5.166, 8.497], ["Si", 1.882, 2.866, 8.706], ["Si", 5.644, 2.91, 8.769], ["Si", 7.444, 4.59, 9.605], ["Si", 3.816, 4.613, 9.635], ["Co", 7.563, 2.311, 10.027], ["Co", 3.742, 2.353, 10.022], ["Si", 3.75, 0.026, 10.448], ["Si", 7.479, 0.044, 10.517], ["Co", 1.937, 3.997, 10.798], ["Si", 5.626, 1.717, 10.999], ["Si", 1.9, 1.567, 11.01], ["Mo", 7.437, 5.537, 12.06], ["Co", 3.885, 5.629, 12.158], ["Si", 3.743, 3.271, 12.185], ["Si", 7.561, 3.083, 12.21], ["Si", 5.616, 1.549, 13.281], ["Si", 1.875, 1.505, 13.304], ["Si", 1.882, 6.076, 13.671], ["Si", 5.623, 6.137, 13.78], ["Co", 3.735, 2.244, 14.23], ["Co", 7.515, 2.128, 14.268], ["Si", 3.745, 4.506, 14.522], ["Si", 7.486, 4.44, 14.533], ["Si", 5.628, 2.781, 15.477], ["Si", 1.858, 2.786, 15.484], ["Co", 1.862, 5.052, 15.722], ["Co", 5.606, 5.054, 15.755], ["Si", 3.744, 1.083, 16.242], ["Si", 7.489, 1.054, 16.277], ["Si", 7.497, 5.602, 16.983], ["Si", 3.733, 5.598, 17.003], ["Co", 5.615, 1.637, 17.447], ["Co", 1.86, 1.631, 17.442], ["Si", 1.856, 3.925, 17.789], ["Si", 5.613, 3.924, 17.802], ["Si", 7.496, 2.217, 18.635], ["Si", 3.736, 2.215, 18.633], ["Co", 3.73, 4.479, 19.013], ["Co", 7.497, 4.484, 19.002], ["Si", 5.614, 0.511, 19.439], ["Si", 1.857, 0.508, 19.439], ["Si", 5.614, 5.048, 20.213], ["Si", 1.854, 5.051, 20.218], ["Co", 7.495, 1.082, 20.63], ["Co", 3.735, 1.081, 20.631], ["Si", 3.736, 3.35, 21.026], ["Si", 7.493, 3.353, 21.021]], "upper_crystal": {"fills_the_heights_above_A": 21.425, "vectors_A": [[3.7587, 0.0, 0.0], [-1.8793, 6.233, 0.0], [-1.8793, 2.8332, 1.6027]], "atoms_A": [["Co", 7.494, 5.621, 12.611], ["Si", 7.494, 4.488, 14.614], ["Si", 7.494, 2.221, 18.621]]}}, "run_times": ["r²SCAN relaxation between two leads, in our DFT code (121 atoms): 16 s on one H200.", "r²SCAN relaxation of a bicrystal and its third vector, in our DFT code, 2 runs (90 to 180 atoms): 100 to 590 s each on 32 vCPUs (AMD EPYC, Intel Xeon).", "r²SCAN relaxation of a bicrystal and its third vector, in our DFT code, 2 runs (90 to 180 atoms): 11 to 14 s each on one H200.", "r²SCAN relaxation between two leads, in our DFT code, 2 runs (121 to 242 atoms): 116 to 539 s each on 32 vCPUs (AMD EPYC).", "r²SCAN transmission in our DFT code, 2 runs (181 to 362 atoms): 134 to 393 s each on one H100.", "PBEsol transmission in our DFT code, 2 runs (181 to 362 atoms): 107 to 293 s each on one H100.", "LAK transmission in our DFT code, 2 runs (181 to 362 atoms): 138 to 432 s each on one H100.", "r²SCAN transmission in our DFT code (181 atoms): 1,387 s on 32 vCPUs (AMD EPYC).", "PBEsol transmission in our DFT code (181 atoms): 5,811 s on 32 vCPUs (Intel Xeon).", "LAK transmission in our DFT code (181 atoms): 3,809 s on 32 vCPUs (AMD EPYC)."]}